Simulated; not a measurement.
{"material": "amorphous SiO₂/largely crystalline HfO₂ with an oxide layer of 75% Nb and 25% Sr", "family": "dipole layers between amorphous silica and largely crystalline hafnia", "design": {"dopant": "Sr", "codopant": "Nb", "share": 75}, "added_cations_1e14_per_cm2": {"Nb": 5.44, "Sr": 1.81}, "method": "Learned potentials made this structure. NEP89 quenched the two films, and PET-MAD relaxed them, and then, with every mass set to 25 u, melted the middle of the stack at 5000 K, held it at 3200 K for 4.5 ps, cooled it to 1400 K in 9 ps and then to 100 K, and relaxed it. r²SCAN at 500 eV (PAW, Γ point, dipole correction) then relaxed it for up to 12 steps, towards 0.12 eV/Å. Atoms tagged 0 stayed where the potentials put them, and those tagged 2 moved as one body. The undoped stacks' and crystalline oxides' values were calculated beforehand in the DFT code, with the same PAW files. A threshold shift is the vacuum step of a blank, which is the same stack with a layer of HfO₂, less this stack's.", "check_against_measurements": "This method missed its check: for six elements, differences between mean shifts were 0.32 V off, where 0.25 was allowed and predicting no change gives 0.44. That supports a large change's direction, and not its size. The other quantities are unchecked. No measured shift was compared for Nb. Measured with Sr alone, in other stacks: the most negative of five caps of unknown dose (Kirsch et al., Applied Physics Letters, 2008), whose shifts were 0.25 to 0.6 V in size (Sivasubramani et al., VLSI Symposium 2007).", "limits": "There is no silicon channel, gate metal or fixed charge, and the layer was put at the interface by hand. The potentials have no explicit long-range electrostatics. PET-MAD's energies favour large dipoles more than r²SCAN's do, so it probably exaggerates differences between layers. The slab's free faces can set its gap. The melt's height is fixed by an assumed volume for each oxide, which the added thickness mostly repeats.", "note": "This is one small glass. Its step scatters from glass to glass by 0.6 to 1.2 V, depending on the layer, so only the mean of many is a prediction. A state's shares are as the DFT code divides it among the atoms, and another division would give other shares.", "zero_of_the_shifts": "The blank only adds HfO₂ to HfO₂, which should shift nothing, yet its vacuum step lies 0.26 ± 0.05 V from that of the stack with no layer, for an unknown cause. So the zero of these shifts is unsure by about that much, and those from the blank were mostly more negative than the measured ones.", "threshold_shift_of_all_cells_V": {"mean": -0.516, "standard_error": 0.071, "cells": 128, "mean_from_the_stack_with_no_layer": -0.252}, "r2SCAN": {"vacuum_step_hafnia_less_silica_eV": -0.863, "slab_gap_eV": 3.506, "highest_filled_state_shares": {"Si": 0.0, "O": 0.94, "Hf": 0.03, "Sr": 0.0, "Nb": 0.02}, "lowest_empty_state_shares": {"Si": 0.0, "O": 0.35, "Hf": 0.09, "Sr": 0.0, "Nb": 0.55}, "threshold_shift_V": -0.61, "largest_force_left_eV_per_angstrom": 0.343, "dopants": {"Nb": {"effective_coordination_number": 4.67, "oxygen_bond_angstrom": 1.925, "share_of_its_oxygens_on_Si": 0.32, "share_of_its_oxygens_on_Hf": 0.5}, "Sr": {"effective_coordination_number": 4.52, "oxygen_bond_angstrom": 2.534, "share_of_its_oxygens_on_Si": 0.56, "share_of_its_oxygens_on_Hf": 0.0}}, "Si_O_Si_bridges": 43, "oxygens_on_one_Si": 10, "O_O_bonds": 0}, "structure_from_the_learned_potentials": {"cell_angstrom": [10.5, 10.5, 30.0], "elements": "Si Si O O O O O Si O O Si O O O Si O O O Si O O Si Si O O O O Si O O O O Si O Si O Si O Si O O O O O Si O Si Si Si O O Si Si O O O O O O Si O O O O O Si O Si Si O Si O O O O Hf O Hf Hf Hf O O O O O O Hf Hf Hf O O O Hf Hf Hf O O O O O Hf O O O O Hf Hf O O Hf O Hf O O O Hf Hf O O O Hf Hf O O Hf O Hf Hf O Hf O Hf O O O O O O O O O O O O O O Sr Sr O O O O O O O O Nb Nb O O Nb Nb O O Nb O O Nb O", "tags": "0001110101000000110010010001101100011110110111111000000001011011000101102221221221121121121221121121222211112222121212121211112221221111111122221111111111111111111111111", "positions_angstrom": [[7.484, 8.54, 6.399], [7.099, 0.85, 6.387], [1.597, 6.34, 6.056], [7.824, 4.74, 12.372], [5.264, 4.676, 12.25], [9.723, 5.85, 20.313], [4.735, 9.194, 9.065], [2.25, 7.423, 11.397], [6.748, 2.186, 5.521], [9.986, 1.937, 11.438], [2.865, 2.581, 6.524], [6.34, 3.605, 7.632], [8.898, 7.745, 6.446], [1.711, 3.65, 6.087], [1.023, 4.974, 6.698], [5.766, 0.5, 7.287], [7.304, 8.529, 13.508], [2.684, 3.99, 12.518], [5.43, 6.338, 6.162], [4.28, 2.982, 5.884], [6.592, 2.58, 11.245], [6.027, 9.98, 8.538], [9.657, 0.68, 8.218], [10.294, 4.415, 10.241], [5.428, 6.012, 7.778], [2.886, 7.628, 8.013], [1.308, 4.886, 8.3], [2.826, 3.198, 13.956], [3.527, 6.439, 11.629], [9.919, 5.189, 6.506], [6.5, 0.336, 9.829], [3.706, 4.234, 10.132], [6.574, 5.019, 8.414], [10.076, 2.051, 9.012], [5.82, 3.424, 6.091], [1.771, 2.528, 10.362], [5.726, 1.244, 10.935], [1.481, 2.476, 14.479], [0.774, 7.384, 14.065], [6.456, 7.503, 5.733], [4.063, 2.192, 13.845], [1.155, 6.5, 10.644], [7.07, 8.876, 7.947], [1.728, 7.865, 12.851], [6.659, 4.18, 11.463], [6.551, 4.871, 9.993], [3.758, 4.839, 11.635], [4.965, 0.851, 13.844], [9.452, 0.34, 11.15], [3.097, 2.569, 8.123], [2.08, 8.963, 5.927], [1.762, 10.338, 6.758], [2.645, 7.499, 6.409], [8.332, 1.097, 7.407], [2.472, 10.2, 8.201], [7.482, 9.965, 5.587], [10.321, 6.966, 8.457], [2.607, 8.67, 10.438], [4.007, 6.961, 5.719], [0.485, 5.728, 9.425], [3.183, 9.014, 17.243], [2.395, 1.121, 6.003], [9.438, 10.308, 9.586], [4.295, 1.673, 10.265], [0.201, 0.15, 7.087], [9.241, 6.435, 7.336], [7.943, 5.784, 8.027], [0.2, 2.817, 10.232], [3.154, 8.936, 8.935], [10.23, 9.751, 12.055], [3.231, 2.734, 9.702], [5.884, 4.93, 5.435], [5.717, 4.221, 22.549], [5.719, 7.722, 22.542], [8.244, 0.728, 22.743], [0.347, 7.728, 20.444], [8.241, 7.726, 22.74], [4.46, 0.721, 24.126], [3.02, 2.68, 19.233], [9.71, 4.224, 24.138], [2.99, 7.718, 22.733], [0.773, 4.041, 16.452], [9.106, 9.235, 16.915], [0.47, 0.734, 22.545], [4.322, 4.544, 19.224], [0.816, 9.866, 18.751], [4.462, 4.219, 24.132], [7.728, 9.49, 18.205], [0.44, 8.622, 17.179], [5.75, 2.473, 24.506], [7.288, 0.861, 17.388], [0.466, 4.222, 22.555], [9.71, 7.725, 24.127], [8.518, 6.276, 18.764], [0.359, 4.186, 20.508], [3.311, 2.467, 24.561], [4.41, 2.618, 20.797], [1.69, 6.013, 20.935], [0.502, 9.476, 24.489], [1.43, 7.568, 15.571], [1.878, 9.472, 23.022], [0.468, 7.72, 22.544], [2.994, 0.725, 22.736], [3.311, 9.469, 24.547], [9.166, 8.238, 19.549], [5.456, 0.9, 20.407], [5.964, 4.021, 20.326], [6.926, 7.543, 18.637], [8.56, 5.98, 24.56], [9.714, 0.726, 24.13], [5.721, 0.732, 22.547], [1.874, 2.472, 23.035], [3.952, 7.515, 19.977], [5.75, 9.473, 24.494], [7.066, 2.375, 20.972], [7.126, 5.974, 23.031], [0.286, 0.842, 20.066], [8.242, 4.225, 22.752], [6.047, 2.234, 18.89], [3.312, 5.974, 24.558], [5.9, 7.888, 20.383], [7.129, 9.476, 23.03], [1.548, 7.562, 18.814], [3.364, 0.722, 19.63], [3.021, 9.29, 19.211], [1.607, 2.452, 20.889], [4.459, 7.719, 24.121], [1.874, 5.969, 23.034], [8.563, 9.475, 24.558], [2.886, 5.958, 19.187], [0.5, 5.976, 24.506], [7.126, 2.476, 23.037], [5.133, 9.614, 19.322], [3.138, 4.472, 14.95], [6.877, 9.564, 20.946], [1.007, 0.17, 16.265], [6.675, 5.969, 20.833], [7.978, 3.337, 14.984], [8.816, 0.49, 19.392], [1.611, 9.389, 20.937], [8.562, 2.474, 24.565], [5.75, 5.973, 24.498], [0.502, 2.471, 24.508], [2.99, 4.221, 22.749], [9.018, 0.597, 14.637], [8.054, 0.252, 11.97], [6.519, 6.256, 13.921], [9.797, 3.724, 13.409], [6.206, 9.136, 16.683], [4.711, 7.238, 15.151], [9.616, 2.71, 20.041], [7.659, 4.298, 18.901], [9.863, 6.698, 17.422], [6.286, 1.16, 14.724], [1.699, 4.296, 19.05], [0.644, 5.753, 14.11], [7.867, 1.675, 15.661], [8.065, 2.278, 18.757], [5.33, 0.49, 12.308], [9.098, 2.432, 17.189], [4.585, 8.843, 15.939], [8.74, 9.587, 13.427], [1.05, 1.851, 18.492], [2.873, 5.982, 17.202], [1.776, 5.411, 15.854], [4.211, 10.109, 14.54], [3.05, 2.254, 17.096], [1.326, 1.926, 16.571], [9.89, 8.173, 14.109]]}, "structure_after_r2SCAN": {"cell_angstrom": [10.5, 10.5, 30.0], "elements": "Si Si O O O O O Si O O Si O O O Si O O O Si O O Si Si O O O O Si O O O O Si O Si O Si O Si O O O O O Si O Si Si Si O O Si Si O O O O O O Si O O O O O Si O Si Si O Si O O O O Hf O Hf Hf Hf O O O O O O Hf Hf Hf O O O Hf Hf Hf O O O O O Hf O O O O Hf Hf O O Hf O Hf O O O Hf Hf O O O Hf Hf O O Hf O Hf Hf O Hf O Hf O O O O O O O O O O O O O O Sr Sr O O O O O O O O Nb Nb O O Nb Nb O O Nb O O Nb O", "tags": "0001110101000000110010010001101100011110110111111000000001011011000101102221221221121121121221121121222211112222121212121211112221221111111122221111111111111111111111111", "positions_angstrom": [[7.484, 8.54, 6.399], [7.099, 0.85, 6.387], [1.597, 6.34, 6.056], [7.949, 4.702, 12.327], [5.37, 4.732, 12.232], [9.859, 5.722, 20.131], [4.735, 9.194, 9.065], [2.28, 7.396, 11.369], [6.748, 2.186, 5.521], [10.013, 1.945, 11.424], [2.865, 2.581, 6.524], [6.34, 3.605, 7.632], [8.898, 7.745, 6.446], [1.711, 3.65, 6.087], [1.023, 4.974, 6.698], [5.766, 0.5, 7.287], [7.303, 8.794, 13.697], [2.81, 4.015, 12.495], [5.43, 6.338, 6.162], [4.28, 2.982, 5.884], [6.639, 2.597, 11.195], [6.027, 9.98, 8.538], [9.657, 0.68, 8.218], [10.264, 4.422, 10.206], [5.428, 6.012, 7.778], [2.886, 7.628, 8.013], [1.308, 4.886, 8.3], [2.906, 3.266, 13.96], [3.596, 6.464, 11.546], [9.919, 5.189, 6.506], [6.495, 0.338, 9.831], [3.785, 4.25, 10.107], [6.574, 5.019, 8.414], [10.076, 2.051, 9.012], [5.82, 3.424, 6.091], [1.779, 2.593, 10.348], [5.737, 1.276, 10.933], [1.682, 2.27, 14.341], [0.706, 7.309, 13.997], [6.456, 7.503, 5.733], [4.263, 2.383, 13.934], [1.192, 6.47, 10.615], [7.07, 8.876, 7.947], [1.726, 7.756, 12.825], [6.737, 4.193, 11.452], [6.598, 4.894, 9.988], [3.866, 4.874, 11.611], [5.043, 0.964, 13.884], [9.513, 0.333, 11.167], [3.097, 2.569, 8.123], [2.08, 8.963, 5.927], [1.762, 10.338, 6.758], [2.645, 7.499, 6.409], [8.332, 1.097, 7.407], [2.472, 10.2, 8.201], [7.482, 9.965, 5.587], [10.321, 6.966, 8.457], [2.595, 8.675, 10.432], [4.007, 6.961, 5.719], [0.478, 5.724, 9.418], [3.428, 8.854, 17.153], [2.395, 1.121, 6.003], [9.471, 10.304, 9.594], [4.296, 1.685, 10.271], [0.201, 0.15, 7.087], [9.241, 6.435, 7.336], [7.943, 5.784, 8.027], [0.202, 2.836, 10.218], [3.154, 8.936, 8.935], [10.334, 9.828, 12.115], [3.251, 2.765, 9.702], [5.884, 4.93, 5.435], [5.854, 4.095, 22.455], [5.856, 7.596, 22.448], [8.382, 0.602, 22.649], [0.537, 7.547, 20.35], [8.379, 7.6, 22.646], [4.597, 0.595, 24.032], [3.179, 2.562, 19.062], [9.847, 4.098, 24.044], [3.127, 7.592, 22.639], [0.66, 3.632, 16.269], [9.252, 8.991, 16.613], [0.607, 0.608, 22.45], [4.476, 4.417, 19.057], [1.171, 9.861, 18.582], [4.599, 4.093, 24.037], [7.997, 9.321, 18.034], [0.608, 8.6, 17.133], [5.887, 2.347, 24.412], [7.573, 0.711, 17.323], [0.603, 4.096, 22.461], [9.848, 7.599, 24.033], [8.758, 6.02, 18.517], [0.508, 4.029, 20.418], [3.448, 2.341, 24.466], [4.537, 2.525, 20.68], [1.828, 5.896, 20.817], [0.639, 9.35, 24.395], [1.357, 7.593, 15.469], [2.016, 9.346, 22.928], [0.605, 7.594, 22.45], [3.131, 0.598, 22.641], [3.449, 9.343, 24.453], [9.621, 8.062, 19.011], [5.548, 0.799, 20.341], [6.085, 3.94, 20.234], [7.226, 7.374, 18.586], [8.698, 5.854, 24.465], [9.851, 0.599, 24.035], [5.858, 0.606, 22.453], [2.012, 2.346, 22.94], [4.142, 7.344, 19.824], [5.887, 9.346, 24.399], [7.195, 2.264, 20.866], [7.264, 5.848, 22.937], [0.532, 0.725, 19.927], [8.379, 4.099, 22.658], [6.188, 2.051, 18.784], [3.449, 5.848, 24.463], [6.085, 7.745, 20.284], [7.266, 9.35, 22.936], [1.731, 7.488, 18.746], [3.492, 0.614, 19.547], [3.203, 9.158, 19.106], [1.756, 2.337, 20.776], [4.596, 7.593, 24.027], [2.011, 5.843, 22.94], [8.7, 9.349, 24.464], [3.031, 5.83, 19.019], [0.638, 5.85, 24.411], [7.263, 2.349, 22.942], [5.266, 9.494, 19.325], [2.829, 4.521, 14.981], [7.133, 9.37, 20.841], [1.117, 0.01, 16.138], [6.767, 5.84, 20.799], [7.983, 3.466, 14.968], [9.087, 0.32, 19.258], [1.695, 9.265, 20.828], [8.7, 2.348, 24.471], [5.887, 5.847, 24.404], [0.639, 2.345, 24.414], [3.128, 4.094, 22.655], [9.163, 0.833, 14.608], [8.114, 0.23, 11.992], [6.913, 6.349, 13.911], [9.867, 3.545, 13.437], [6.391, 9.025, 16.673], [4.955, 7.25, 14.996], [9.753, 2.579, 19.988], [7.74, 4.232, 18.894], [10.225, 6.147, 17.137], [6.386, 1.197, 14.759], [1.838, 4.173, 18.95], [0.502, 5.682, 14.131], [7.934, 1.797, 15.652], [8.178, 2.101, 18.76], [5.365, 0.583, 12.341], [8.985, 2.644, 17.203], [4.798, 8.816, 15.826], [8.826, 9.682, 13.514], [1.189, 1.793, 18.32], [2.748, 5.879, 17.08], [1.353, 5.322, 15.991], [4.294, 10.213, 14.582], [3.281, 2.099, 16.993], [1.564, 1.759, 16.395], [9.759, 7.987, 13.86]]}, "run_times": ["melt and quench of 2 cells with the learned potential PET-MAD, 64 runs (169 atoms): 2,205 to 4,944 s each on 4 vCPUs (AMD EPYC, Intel Xeon).", "r²SCAN relaxation, 128 runs (169 atoms): 111 to 1,099 s each on 16 vCPUs (AMD EPYC, Intel Xeon).", "HSE06 single point, 4 runs (169 atoms): 455 to 618 s each on 16 vCPUs (AMD EPYC)."]}